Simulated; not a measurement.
{"formula": "ZrNBr", "space_group": "Pmmn", "property": "effective masses", "method": {"name": "r²SCAN+rVV10 without spin–orbit coupling or phonons, as the bare bands' conductivity masses, averaged over each edge's carriers at 300 K", "program": "The DFT code and BoltzTraP2 26.3.1", "known_error": "In our tests against HSE06 with spin–orbit coupling, r²SCAN's mean masses were 8% off for the electrons of 12 semiconductors and 13% off for the holes of nine, which were mostly too light."}, "notes": ["The layers lie in the ab plane.", "A carrier's mass is the harmonic mean over directions.", "The distance to the next band is the least at one k-point, among the states within 0.1 eV of the edge.", "Values are capped at 50 mₑ. A heavier mass is only rough, and the interpolation's noise can make it far too light.", "The remaining notes are on the crystal's structure and ground state.", "A real form can lie above another if it is made at high pressure or temperature. DFT can also misrank two forms, as r²SCAN puts rutile above anatase, and hcp Co above bcc.", "The gap in r²SCAN+rVV10 is typically 20 to 30% too narrow, by our tests."], "values": {"electron_mass_mₑ": 0.53, "electron_masses_by_direction_mₑ": {"along b": 0.34, "along a": 0.37, "along c": "over 50"}, "electron_mass_within_layers_mₑ": 0.35, "electron_density_of_states_mass_mₑ": 1.4, "effective_density_of_conduction_states_at_300_K_per_cm3": 4.2e+19, "conduction_bottom_at": "Γ", "distance_to_the_next_conduction_band_eV": 1.31, "hole_mass_mₑ": 0.83, "hole_masses_by_direction_mₑ": {"along a": 0.41, "along b": 0.94, "along c": 11}, "hole_mass_within_layers_mₑ": 0.57, "hole_density_of_states_mass_mₑ": 1.3, "effective_density_of_valence_states_at_300_K_per_cm3": 3.7e+19, "valence_top_at": "Γ", "distance_to_the_next_valence_band_eV": 0.5}, "structure": {"origin_choice": 2, "cell": {"a": 3.611, "b": 4.103, "c": 8.701}, "sites": [["Zr", "2a", 0.25, 0.25, 0.1017], ["N", "2b", 0.25, 0.75, 0.032], ["Br", "2b", 0.25, 0.75, 0.6586]], "relaxed_in": "r²SCAN+rVV10", "starting_structure": "a measured one from the Crystallography Open Database"}, "ground_state": {"method": "r²SCAN+rVV10", "program": "dft", "energy_above_hull_meV_per_atom": 43, "magnetic_order": "none"}, "notes_on_the_results": {"notes": ["Electrons, whose edge lies at Γ: 0.34 mₑ along b, 0.37 along a and over 56000 along c, with a harmonic mean of 0.53. Within the layers the mass runs from 0.34 mₑ along b to 0.37 along a, with a harmonic mean of 0.35. Their density-of-states mass, with all bands and valleys, is 1.42 mₑ. At the edge's own wavevector, the next band lies 1.42 eV higher. Among the states within 0.1 eV of the edge, that vertical distance falls to about 1.31 eV.", "The remaining notes are on the crystal's structure and ground state.", "The crystal lies 43 meV per atom above another structure of this formula, one from the Materials Project in space group R-3m."]}, "run_times": {"this_property": ["r²SCAN+rVV10 single point with band energies, 5 runs (6 atoms, 80 k-points): from 5 s (bands at 1 k-point) to 10 s (bands at 173 k-points) on 4 vCPUs (AMD EPYC), summing to 41 s.", "r²SCAN+rVV10 single point with band energies, 2 runs (6 atoms, 80 k-points, bands at 320 k-points): 7 s each on 16 vCPUs (AMD EPYC).", "BoltzTraP2, band interpolation and Boltzmann transport (6 atoms, 2 bands, 583 irreducible k-points): 32 s on 4 vCPUs (AMD EPYC).", "Together these used 8.6 vCPU-minutes."]}}